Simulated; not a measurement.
{"formula": "K2GeBr2Cl2", "space_group": "I4/mmm", "property": "electric field gradients and quadrupole couplings", "method": {"name": "r²SCAN+rVV10", "program": "dft", "known_error": "In our tests on 74 crystals, 83 quadrupole couplings of various elements lay typically 10% from the measured ones, and within 25% four times in five, though small ones can be far off."}, "notes": ["The gradients are for atoms at rest. Vzz is the tensor's principal value of largest size. A coupling is the size of eQVzz/h, for the isotope's tabulated quadrupole moment Q (Stone, IAEA, INDC(NDS)-0833, 2021).", "The remaining notes are on the crystal's structure and ground state.", "The gap of a halide in r²SCAN+rVV10 is typically 25 to 35% too narrow, by our tests."], "structure": {"cell": {"a": 5.121, "c": 16.476}, "sites": [["K", "4e", 0, 0, 0.3647], ["Ge", "2a", 0, 0, 0], ["Br", "4e", 0, 0, 0.1688], ["Cl", "4c", 0, 0.5, 0]], "relaxed_in": "r²SCAN+rVV10", "starting_structure": "a calculated one from the Open Quantum Materials Database"}, "values": {"sites": {"K": {"Vzz_1e21_V_per_m2": -0.5, "asymmetry": 0.0, "isotope": "39K", "quadrupole_coupling_size_MHz": 0.727, "highest_NQR_line_MHz": 0.364}, "Ge": {"Vzz_1e21_V_per_m2": -0.75, "asymmetry": 0.0, "isotope": "73Ge", "quadrupole_coupling_size_MHz": 3.58, "highest_NQR_line_MHz": 0.596}, "Br": {"Vzz_1e21_V_per_m2": 13.8, "asymmetry": 0.0, "isotope": "79Br", "quadrupole_coupling_size_MHz": 103, "highest_NQR_line_MHz": 51.3}, "Cl": {"Vzz_1e21_V_per_m2": 12.1, "asymmetry": 0.17, "Vzz_axis": "at right angles to c (towards a neighbouring Ge)", "isotope": "35Cl", "quadrupole_coupling_size_MHz": 23.9, "highest_NQR_line_MHz": 12.0}}}, "ground_state": {"method": "r²SCAN+rVV10", "program": "dft", "energy_above_hull_meV_per_atom": 40, "magnetic_order": "none"}, "notes_on_the_results": {"notes": ["By Löwdin's projections, Cl's p orbital along the axis of Vzz holds 1.63 electrons, and the two across it 1.93 each on average. These counts move charge from anions to cations, so they compare only between sites with like neighbours, and to about 0.03 electron. In our tests such counts followed large changes of a gradient, but not always those of about 10%."]}, "run_times": {"this_property": ["r²SCAN+rVV10 single point with electric field gradients (7 atoms, 200 k-points): 10 s on 4 vCPUs (Intel Xeon).", "r²SCAN+rVV10 single point (7 atoms, 200 k-points): 11 s on 4 vCPUs (Intel Xeon).", "Together these used 84 vCPU-seconds."]}}